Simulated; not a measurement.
{"formula": "CaTiO3", "space_group": "P2_1/c", "property": "electric field gradients and quadrupole couplings", "method": {"name": "r²SCAN", "program": "dft", "known_error": "In our tests on 74 crystals, 83 quadrupole couplings of various elements lay typically 10% from the measured ones, and within 25% four times in five, though small ones can be far off."}, "notes": ["The gradients are for atoms at rest. Vzz is the tensor's principal value of largest size. A coupling is the size of eQVzz/h, for the isotope's tabulated quadrupole moment Q (Stone, IAEA, INDC(NDS)-0833, 2021). A site's number counts its element's sites in the structure's order.", "The remaining notes are on the crystal's structure and ground state.", "In a wide-gap oxide of Ti, V, Nb, Ta, Mo or W, the gap in r²SCAN is typically 0 to 15% below the measured edge of absorption, by our tests."], "caution": "Some of these results are doubtful; see the notes after them.", "values": {"sites": {"Ca": {"Vzz_1e21_V_per_m2": -4.8, "asymmetry": 0.28, "isotope": "43Ca", "quadrupole_coupling_size_MHz": 4.73, "highest_NQR_line_MHz": 1.01}, "Ti": {"Vzz_1e21_V_per_m2": -6.8, "asymmetry": 0.22, "Vzz_axis": "towards a neighbouring O", "isotope": "49Ti", "quadrupole_coupling_size_MHz": 40.6, "highest_NQR_line_MHz": 8.67}, "O1": {"Vzz_1e21_V_per_m2": 2.02, "asymmetry": 0.39, "isotope": "17O", "quadrupole_coupling_size_MHz": 1.25, "highest_NQR_line_MHz": 0.364}, "O2": {"Vzz_1e21_V_per_m2": -0.96, "asymmetry": 0.66, "isotope": "17O", "quadrupole_coupling_size_MHz": 0.591, "highest_NQR_line_MHz": 0.165}, "O3": {"Vzz_1e21_V_per_m2": 2.7, "asymmetry": 0.98, "isotope": "17O", "quadrupole_coupling_size_MHz": 1.67, "highest_NQR_line_MHz": 0.444}}}, "measured": ["Measured on CaTiO3 (Pnma): field gradient asymmetry 0.75 (for Ca, by solid-state nuclear magnetic resonance, on a powder).", "Measured on CaTiO3 (Pnma): quadrupole coupling 2.09 MHz (for Ca, for ⁴³Ca, by solid-state nuclear magnetic resonance, on a powder)."], "structure": {"cell": {"a": 6.336, "b": 6.02, "c": 7.877, "beta": 121.11}, "sites": [["Ca", "4e", 0.0985, 0.0967, 0.3451], ["Ti", "4e", 0.4033, 0.6272, 0.6082], ["O", "4e", 0.1033, 0.7375, 0.9935], ["O", "4e", 0.2871, 0.0679, 0.89], ["O", "4e", 0.443, 0.0525, 0.305]], "relaxed_in": "r²SCAN", "starting_structure": "a calculated one from the Open Quantum Materials Database"}, "ground_state": {"method": "r²SCAN", "program": "dft", "energy_above_hull_meV_per_atom": 93, "magnetic_order": "none"}, "notes_on_the_results": {"notes": ["Where the asymmetry is near 1, Vzz's sign and axis say little.", "The remaining notes are on the crystal's structure and ground state.", "The crystal lies 93 meV per atom above another structure of this formula, a measured one (COD 1567488) in space group Pnma."]}, "run_times": {"this_property": ["r²SCAN single point with electric field gradients (20 atoms, 144 k-points): 9 s on 16 vCPUs (AMD EPYC)."]}}